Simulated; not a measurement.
{"formula": "Rb2AcReN4", "space_group": "Pmn2_1", "property": "effective masses", "method": {"name": "r²SCAN without spin–orbit coupling or phonons, as the bare bands' conductivity masses, averaged over each edge's carriers at 300 K", "program": "The DFT code and BoltzTraP2 26.3.1", "known_error": "In our tests against HSE06 with spin–orbit coupling, r²SCAN's mean masses were 8% off for the electrons of 12 semiconductors and 13% off for the holes of nine, which were mostly too light."}, "notes": ["A carrier's mass is the harmonic mean over directions.", "The distance to the next band is the least at one k-point, among the states within 0.1 eV of the edge.", "A density-of-states mass gives the effective density of states at 300 K, and can lie under the conductivity mass where a band isn't parabolic.", "The remaining notes are on the crystal's structure and ground state.", "The gap in r²SCAN is typically 20 to 30% too narrow, by our tests."], "values": {"electron_mass_mₑ": 1.3, "electron_masses_by_direction_mₑ": {"along a": 0.93, "along c": 0.97, "along b": 4.9}, "electron_density_of_states_mass_mₑ": 1.4, "effective_density_of_conduction_states_at_300_K_per_cm3": 4.3e+19, "conduction_bottom_at": "Γ", "distance_to_the_next_conduction_band_eV": 0.36, "hole_mass_mₑ": 2.8, "hole_masses_by_direction_mₑ": {"along a": 2.3, "along c": 3.2, "along b": 3.3}, "hole_density_of_states_mass_mₑ": 2.5, "effective_density_of_valence_states_at_300_K_per_cm3": 9.8e+19, "valence_top_at": "Γ", "distance_to_the_next_valence_band_eV": 0.1}, "structure": {"cell": {"a": 7.215, "b": 8.221, "c": 5.908}, "sites": [["Rb", "4b", 0.2314, 0.1347, 0], ["Ac", "2a", 0, 0.4054, 0.4782], ["Re", "2a", 0, 0.6692, 0.9526], ["N", "2a", 0, 0.4556, 0.0392], ["N", "2a", 0, 0.6683, 0.6483], ["N", "4b", 0.2137, 0.7722, 0.038]], "relaxed_in": "r²SCAN", "starting_structure": "a calculated one from the Alexandria database"}, "ground_state": {"method": "r²SCAN", "program": "dft", "energy_above_hull_meV_per_atom": 13, "magnetic_order": "none"}, "run_times": {"this_property": ["r²SCAN single point with band energies, 5 runs (16 atoms, 36 k-points): from 25 s (bands at 39 k-points) to 1.9 min (bands at 320 k-points) on 16 vCPUs (Intel Xeon), summing to 5.7 min.", "BoltzTraP2, band interpolation and Boltzmann transport (16 atoms, 6 bands, 356 irreducible k-points): 5 s on 4 vCPUs (AMD EPYC).", "Together these used 91 vCPU-minutes."]}}